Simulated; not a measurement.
{"property": "the formation energy of a kink in a step, from a kinked vicinal face", "crystal": "bcc Mo", "terrace": "(211)", "step": "the step along [-111]", "kinked_faces": "(15 5 8) and (15 7 10)", "series": ["Kinks in the step along [-111] on Mo(211), by the kinks' spacing", "Kinks every 3 periods in the step along [-111] between the (211) terraces of bcc crystals, by the crystal"], "method": "Plane-wave PAW DFT in VASP 6.6.1, in r²SCAN+rVV10, PBEsol, RPBE and LDA, with the dataset Mo_pv (made for PBE), a cutoff of 400 eV and 0.3 eV of first-order Methfessel–Paxton smearing, from which the energies are extrapolated to none. In rVV10, b is 11.95. PBEsol relaxed the atoms, keeping their symmetry, until no force passed 0.009 eV/Å, with rough real-space projectors and at least 9 k-points in the whole zone. Each method's energy is a single point on that structure, stretched to the method's own bulk lattice, on at least 42 k-points in PBEsol and as dense a mesh in the others. Each slab's energy includes a small correction for the truncation of its Ewald sum. The runs have no spin. There is no spin–orbit, zero-point or thermal term. No reconstruction was tried, though some real faces and edges have one.", "definitions": "At a kink a step moves sideways by one row of atoms. Its energy is that of a vicinal face with regularly kinked steps, less that of its terraces, from flat slabs, and less that of the same length of straight step, from a vicinal face with nearly the same terraces' width and thickness. It includes the kinks' interaction at this spacing. This step has 2 sorts of kink, and the value is their mean, which is half the energy of making a pair. The energy of one that turns one way, against one that turns the other, depends on our measuring the step's length by perpendicular projection. The distance between thermal kinks is an estimate for independent single kinks with no vibrational entropy: a × (1 + exp(ε/kT)/2), where a is the spacing of the edge's atoms and ε is the kink's energy. Each slab was cut from the bulk crystal with a centre of inversion, so that its two faces are alike, and no atom is held. Lengths are in Å, and atoms are listed from the outermost in. Neighbours are those within 3.25 Å as cut. An atom's move and the mean change in its distances to them are from the slab as cut. Its d centre is the mean energy of its filled d states, relative to the Fermi level.", "kink_energy_meV": {"r²SCAN+rVV10": 297, "PBEsol": 280, "RPBE": 248, "LDA": 283}, "changes_in_PBEsol's_kink_energy_in_numerical_checks": {"slabs about 9.5 Å thick in place of 12.5": "+44 meV (16%)", "a k-mesh about 1.25 times as coarse each way": "-8 meV (3%)", "slabs about 18 Å thick in place of 12.5": "+0 meV (0%)"}, "trial_with_spin": "In r²SCAN+rVV10, on the relaxation's k-mesh and begun with 1 μB on each transition-metal atom, a thinner kinked slab kept no moment over 0.05 μB.", "mean_distance_between_thermal_kinks_nm": {"25 °C": {"r²SCAN+rVV10": 14000.0, "PBEsol": 7200.0, "RPBE": 2100.0, "LDA": 8100.0}, "200 °C": {"r²SCAN+rVV10": 200.0, "PBEsol": 130.0, "RPBE": 59.0, "LDA": 140.0}, "400 °C": {"r²SCAN+rVV10": 23.0, "PBEsol": 17.0, "RPBE": 10.0, "LDA": 18.0}}, "straight_step's_energy_at_this_thickness_meV_per_period": {"r²SCAN+rVV10": 209, "PBEsol": 189, "RPBE": 179, "LDA": 191}, "in_PBEsol": {"kinked_slabs": [{"kinks'_spacing_ang": 8.1, "terraces'_mean_width_ang": 10.6, "missing_neighbours_per_kink_beyond_the_straight_step's": 0.67, "fall_in_the_kink's_energy_by_relaxation_meV": 130, "this_kink's_own_energy_meV": 340, "its_changes_in_numerical_checks": {"slabs about 9.5 Å thick in place of 12.5": "+12 meV (4%)", "a k-mesh about 1.25 times as coarse each way": "-10 meV (3%)", "slabs about 18 Å thick in place of 12.5": "+2 meV (1%)"}, "face": "(15 5 8)", "atoms": {"Mo": 70}, "thickness_in_the_terrace's_layers": 9.8, "cell_ang": [[9.253, 0.0, 0.0], [-3.172, 9.369, 0.0], [0.0, 0.0, 24.2]], "upper_face's_atoms_that_lack_neighbours": ["Mo at 4.69 6.75 17.96; 7 neighbours; moved by +0.07 -0.04 -0.23; bonds -3.8%; d centre -2.12 eV", "Mo at 6.98 5.53 17.81; 8 neighbours; moved by -0.03 +0.03 -0.21; bonds -3.4%; d centre -2.27 eV", "Mo at 0.13 4.24 17.66; 8 neighbours; moved by +0.00 +0.02 -0.17; bonds -2.7%; d centre -2.17 eV", "Mo at 2.48 2.99 17.49; 8 neighbours; moved by -0.04 +0.05 -0.17; bonds -2.9%; d centre -2.17 eV", "Mo at 4.87 1.69 17.32; 8 neighbours; moved by -0.02 +0.04 -0.17; bonds -2.7%; d centre -2.16 eV", "Mo at 7.26 0.42 17.16; 9 neighbours; moved by -0.01 +0.04 -0.14; bonds -2.0%; d centre -2.18 eV", "Mo at -2.81 8.46 17.04; 10 neighbours; moved by -0.04 +0.00 -0.10; bonds -1.9%; d centre -2.42 eV", "Mo at -0.44 7.19 16.87; 10 neighbours; moved by -0.04 +0.02 -0.08; bonds -1.6%; d centre -2.37 eV", "Mo at 1.93 5.90 16.74; 11 neighbours; moved by -0.05 +0.01 -0.04; bonds -1.1%; d centre -2.36 eV", "Mo at 4.35 4.63 16.63; 12 neighbours; moved by -0.01 +0.02 +0.03; bonds -1.0%; d centre -2.62 eV", "Mo at 6.72 3.33 16.46; 12 neighbours; moved by -0.02 +0.01 +0.03; bonds -0.8%; d centre -2.58 eV", "Mo at -0.15 2.03 16.28; 12 neighbours; moved by -0.02 -0.01 +0.03; bonds -0.7%; d centre -2.54 eV", "Mo at 2.24 0.75 16.10; 12 neighbours; moved by -0.01 -0.01 +0.03; bonds -0.5%; d centre -2.49 eV", "Mo at 1.46 8.84 15.93; 12 neighbours; moved by +0.01 -0.01 +0.03; bonds -0.4%; d centre -2.49 eV", "Mo at 3.84 7.55 15.75; 13 neighbours; moved by +0.00 -0.01 +0.03; bonds -0.7%; d centre -2.90 eV"]}, {"kinks'_spacing_ang": 8.1, "terraces'_mean_width_ang": 11.6, "missing_neighbours_per_kink_beyond_the_straight_step's": 1.33, "fall_in_the_kink's_energy_by_relaxation_meV": 154, "this_kink's_own_energy_meV": 219, "its_changes_in_numerical_checks": {"slabs about 9.5 Å thick in place of 12.5": "+75 meV (34%)", "a k-mesh about 1.25 times as coarse each way": "-5 meV (2%)", "slabs about 18 Å thick in place of 12.5": "-1 meV (1%)"}, "face": "(15 7 10)", "atoms": {"Mo": 77}, "thickness_in_the_terrace's_layers": 9.8, "cell_ang": [[9.253, 0.0, 0.0], [-4.494, 10.225, 0.0], [0.0, 0.0, 24.3]], "upper_face's_atoms_that_lack_neighbours": ["Mo at -2.71 7.88 18.05; 7 neighbours; moved by -0.06 -0.05 -0.25; bonds -4.3%; d centre -2.12 eV", "Mo at 4.25 6.67 17.92; 8 neighbours; moved by +0.02 +0.03 -0.22; bonds -3.1%; d centre -2.27 eV", "Mo at 1.81 5.36 17.76; 8 neighbours; moved by -0.04 +0.00 -0.22; bonds -2.8%; d centre -2.21 eV", "Mo at -0.54 4.09 17.62; 8 neighbours; moved by -0.01 +0.01 -0.19; bonds -2.9%; d centre -2.20 eV", "Mo at 6.32 2.80 17.47; 8 neighbours; moved by -0.03 +0.01 -0.18; bonds -2.9%; d centre -2.18 eV", "Mo at 3.93 1.52 17.34; 8 neighbours; moved by -0.04 +0.01 -0.15; bonds -2.7%; d centre -2.16 eV", "Mo at 1.56 0.18 17.20; 9 neighbours; moved by -0.03 -0.04 -0.13; bonds -2.0%; d centre -2.33 eV", "Mo at 3.93 9.15 17.06; 10 neighbours; moved by -0.03 -0.01 -0.10; bonds -1.9%; d centre -2.42 eV", "Mo at 1.58 7.85 16.92; 10 neighbours; moved by -0.01 -0.02 -0.09; bonds -1.7%; d centre -2.37 eV", "Mo at -0.84 6.60 16.81; 11 neighbours; moved by -0.05 +0.01 -0.03; bonds -1.2%; d centre -2.56 eV", "Mo at 6.05 5.27 16.69; 12 neighbours; moved by -0.03 -0.04 +0.02; bonds -1.2%; d centre -2.64 eV", "Mo at 3.68 4.00 16.55; 12 neighbours; moved by -0.02 -0.02 +0.03; bonds -0.9%; d centre -2.60 eV", "Mo at 1.31 2.72 16.38; 12 neighbours; moved by -0.02 -0.01 +0.03; bonds -0.9%; d centre -2.60 eV", "Mo at 8.20 1.45 16.23; 12 neighbours; moved by +0.00 +0.00 +0.03; bonds -0.7%; d centre -2.54 eV", "Mo at 5.82 0.16 16.07; 12 neighbours; moved by +0.00 -0.01 +0.04; bonds -0.7%; d centre -2.55 eV", "Mo at -1.02 9.12 15.92; 13 neighbours; moved by +0.04 +0.02 +0.05; bonds -0.8%; d centre -2.65 eV"]}], "straight_slab": {"terraces'_width_ang": 11.1, "face": "(523)", "atoms": {"Mo": 24}, "thickness_in_the_terrace's_layers": 9.6, "cell_ang": [[2.709, 0.0, 0.0], [0.903, 11.133, 0.0], [0.0, 0.0, 23.7]], "upper_face's_atoms_that_lack_neighbours": ["Mo at 1.79 6.01 17.48; 8 neighbours; moved by -0.01 +0.01 -0.20; bonds -2.8%; d centre -2.20 eV", "Mo at 1.78 1.63 17.01; 8 neighbours; moved by -0.03 +0.02 -0.17; bonds -2.9%; d centre -2.19 eV", "Mo at 2.67 8.34 16.58; 10 neighbours; moved by -0.03 -0.01 -0.09; bonds -1.7%; d centre -2.39 eV", "Mo at 2.68 3.95 16.18; 12 neighbours; moved by -0.03 +0.00 +0.02; bonds -0.9%; d centre -2.61 eV", "Mo at 0.92 10.69 15.69; 12 neighbours; moved by +0.01 -0.01 +0.04; bonds -0.6%; d centre -2.54 eV"]}}, "bulk_lattices_ang": {"r²SCAN+rVV10": {"a": 3.149}, "PBEsol": {"a": 3.128}, "RPBE": {"a": 3.174}, "LDA": {"a": 3.113}}, "run_times": ["r²SCAN+rVV10 fit of a bulk lattice, in VASP (1 atoms): 108 s on 16 vCPUs (AMD EPYC).", "PBEsol fit of a bulk lattice, in VASP (1 atoms): 34 s on 16 vCPUs (AMD EPYC).", "RPBE fit of a bulk lattice, in VASP (1 atoms): 27 s on 16 vCPUs (Intel Xeon).", "LDA fit of a bulk lattice, in VASP (1 atoms): 26 s on 16 vCPUs (Intel Xeon).", "PBEsol relaxation of a slab, in VASP, 17 runs (6 to 24 atoms): 292 to 5,462 s each on 16 vCPUs (AMD EPYC, Intel Xeon).", "r²SCAN+rVV10 single point of a slab, in VASP, 16 runs (6 to 24 atoms): 700 to 6,709 s each on 16 vCPUs (AMD EPYC).", "PBEsol relaxation of a slab, in VASP, 7 runs (35 to 110 atoms): 688 to 3,973 s each on 32 vCPUs (AMD EPYC).", "r²SCAN+rVV10 single point of a slab, in VASP, 3 runs (53 to 77 atoms): 1,742 to 13,016 s each on 32 vCPUs (AMD EPYC).", "PBEsol single point of a slab, in VASP, 18 runs (6 to 24 atoms): 242 to 5,190 s each on 16 vCPUs (AMD EPYC, Intel Xeon).", "PBEsol single point of a slab, in VASP, 9 runs (35 to 110 atoms): 1,911 to 13,714 s each on 32 vCPUs (AMD EPYC, Intel Xeon).", "RPBE single point of a slab, in VASP, 16 runs (6 to 24 atoms): 222 to 4,113 s each on 16 vCPUs (AMD EPYC, Intel Xeon).", "RPBE single point of a slab, in VASP, 2 runs (70 to 77 atoms): 5,229 to 6,232 s each on 32 vCPUs (AMD EPYC).", "LDA single point of a slab, in VASP, 16 runs (6 to 24 atoms): 207 to 3,438 s each on 16 vCPUs (AMD EPYC).", "LDA single point of a slab, in VASP, 2 runs (70 to 77 atoms): 5,304 to 5,979 s each on 32 vCPUs (AMD EPYC).", "PBEsol relaxation of a slab, in VASP, which ended unfinished, 3 runs (101 to 110 atoms): 7,437 to 9,871 s each on 32 vCPUs (AMD EPYC)."]}